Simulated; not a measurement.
{"formula": "Ca3Ge2As4", "space_group": "P2_1/c", "property": "point defect", "of": {"defect": "Ca vacancy", "site": ["Ca", "4e", 0.2556, 0.0583, 0.5115]}, "method": {"name": "r²SCAN supercell at one k-point, searched from several starting structures in PBEsol, corrected for its size, and set against HSE06's band edges", "program": "VASP 6.6.1, with our DFT code for the band edges and the permittivity, and pydefect 0.10.1 for the correction"}, "notes": ["Two or more of the vacancy's holes can bond the anions around it in many ways, and the search began from few of those. In our tests on cations' vacancies a wider one lowered some states by over 1 eV, and changed the stable charges of 25 of 38, mostly by adding a positive one low in the gap. So at the charges that hold that many holes the energy may be too high, and a stable charge or a level may be missing or wrong. Whether a charge more positive than −1 is stable isn't known, since that turns on an energy that this method can't give."], "caution": "Some of these results are doubtful; see the notes after them.", "structure": {"cell": {"a": 7.311, "b": 17.932, "c": 7.271, "beta": 111.66}, "sites": [["Ca", "4e", 0.2176, 0.1833, 0.0127], ["Ca", "4e", 0.2556, 0.0583, 0.5115], ["Ca", "4e", 0.2627, 0.5616, 0.5022], ["Ge", "4e", 0.2096, 0.6271, 0.0311], ["Ge", "4e", 0.3185, 0.7409, 0.9205], ["As", "4e", 0.0027, 0.5595, 0.7453], ["As", "4e", 0.03, 0.6862, 0.2238], ["As", "4e", 0.4857, 0.1954, 0.7684], ["As", "4e", 0.4946, 0.0659, 0.2526]], "relaxed_in": "r²SCAN", "starting_structure": "a measured one from the Crystallography Open Database"}, "values": {"host_band_gap_eV": 1.22, "stable_charges": [-1, -2], "further_charges_may_be_stable": true, "transition_levels": [{"charges": "-1/-2", "above_valence_band_eV": null, "below_conduction_band_eV": null}], "formation_energy_with_fermi_level_at_valence_band_top_eV": {"-1": null, "-2": 2.76}, "formation_energy_with_fermi_level_in_mid_gap_eV": 1.54, "growth_for_these_energies": {"favours_the_defect": "most", "chemical_potentials_from_elements_at_0_K_eV": {"Ca": -2.67}, "in_equilibrium_with": ["solid GeAs₂ from the Materials Project"]}, "opposite_growth": {"chemical_potentials_from_elements_at_0_K_eV": {"Ca": -1.95}, "in_equilibrium_with": ["elemental Ge", "solid Ca₄GeAs₄ (structure by analogy)"], "adds_to_formation_energy_eV": 0.72}}, "ground_state": {"method": "r²SCAN", "program": "our DFT code", "energy_above_hull_meV_per_atom": 0, "magnetic_order": "none"}, "notes_on_the_results": {"notes": ["Charges from +2 to −2 were calculated, in a supercell of 108 atoms whose images lie 12.1 Å apart. There, at one mean-value k-point, away from Γ, VASP relaxed 13 defect structures with PBEsol, and then, with r²SCAN, the best at each charge that the defect held. A relaxation stops, often at its first step in the second functional, once it is predicted to gain under 4 meV more in the first or 8 meV in the second, and that gain is counted. One that runs out of steps may have up to 50 meV left. The size correction (after Kumagai and Oba) uses a static permittivity of 16.3 to 17.7 by axis. Of three sites it is on the one that is lowest at a charge of 0, by 0.00 and 0.02 eV in PBEsol. Its other charges were started only there, and on another site its levels may differ.", "Aligned by the mean electrostatic potential, HSE06's valence-band top lies 0.16 eV below r²SCAN's, and its conduction-band bottom 0.14 eV above r²SCAN's, whose gap is 0.92 eV with the supercell's settings. Unless it is said below, a deep level stays put while those edges move, so its depth changes by that edge's shift.", "The level (−1/−2) isn't settled: at a charge of −1, its hole might trap itself in so polar a crystal, and no distortion that would trap it was calculated. It isn't known whether the defect can turn positive.", "At a charge of −2, its 6 nearest As (at first 2.99 to 3.17 Å away) move about 0.05 Å outwards, and its 2 nearest Ge (at first 3.35 to 3.52 Å away) move about 0.1 Å inwards.", "These further numbers aren't settled. A state at a charge of −1 isn't counted, since a carrier might trap itself more deeply. If it is counted, then by r²SCAN's own states, at 0, −1 and −2, (0/−1) lies 0.09 eV inside the valence band, and (−1/−2) lies 0.16 eV above the valence-band top. A carrier in a wide orbital is counted from its band edge there, and moves with it from r²SCAN to HSE06. The energy of so spread a hole depends on the cell. At its one k-point, the perfect crystal's highest filled level lies 0.22 eV below the valence-band top.", "These numbers aren't settled, and are only for information. With the Fermi level at the valence-band top, the formation energy came out at 2.62 eV or less at a charge of 0 and 2.65 eV or less at −1. A bound isn't a run's energy, but that of the next charge with a weakly bound carrier added.", "The remaining notes are on the crystal's structure and ground state.", "At its size, the gap in r²SCAN is typically 20 to 40% too narrow, by our tests, and can be under half the real one."], "on_the_method": {"known_error": "This sort of defect wasn't checked systematically, but donors' levels deeper than 0.1 eV were 0.4 eV from measured ones on average, and anion vacancies' 0.6 eV; formation energies were 0.5 eV off for Schottky and Frenkel pairs, nearly all in halides, and a like calculation of neutral oxygen vacancies was 0.8 eV off."}}, "run_times": {"this_property": ["Our DFT code, r²SCAN single point (36 atoms, 12 k-points): 30 s on 4 vCPUs (AMD EPYC).", "Our DFT code, HSE06 single point with band energies (36 atoms, 10 k-points, bands at 2 k-points): 5.3 min on 32 vCPUs (Intel Xeon).", "Our DFT code, r²SCAN single point with band energies (36 atoms, 24 k-points, bands at 4 k-points): 18 s on 16 vCPUs (AMD EPYC).", "Our DFT code, r²SCAN DFPT Γ-point phonons, permittivity and Born charges with their ground state (36 atoms, 24 k-points, 50-point k-mesh for the density and further k-points of its own for the field's response): 17 min on 16 vCPUs (Intel Xeon).", "pydefect, finite-size charge corrections, 10 runs: 2 to 3 s each on 4 vCPUs, summing to 25 s.", "Its runs, timed or not, include those on the perfect crystal, and any on an element, but not those behind its hull of competing phases."]}}